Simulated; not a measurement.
{"formula": "GdBe3As3", "space_group": "R-3", "property": "relaxed structure and formation energy", "method": {"name": "r²SCAN", "program": "dft", "known_error": "On compounds other than oxides and halides in our tests, it missed measured formation enthalpies by 0.06 eV per atom and volumes by 1.6% on average. Its competing phases and elements may have used any of our builds. Put on one zero, their energies agreed within 0.13 meV per atom in nine of ten, but about one magnetic run in fifty ended in another state."}, "notes": ["A learned potential took the relaxation's first steps, and DFT finished it. No distortion of lower symmetry was looked for, except any that an order of spins or orbitals brings, so the crystal may be unstable against one.", "The hull is built from a list of measured and predicted phases of these elements, in the same method. Most of those were relaxed by a learned potential and then loosely by DFT, which in a few left the potential's cell as it was.", "Our list of phases has no other structure of this formula, so none was compared.", "Its gap is called direct or indirect in the zone of the magnetic cell, which is twice as large as the crystal's primitive cell and folds its bands.", "r²SCAN can choose the wrong magnetic order, or give one to a crystal that really has none."], "caution": "Some of these results are doubtful; see the notes after them.", "values": {"formation_energy_eV_per_atom": -0.64, "energy_above_hull_meV_per_atom": 0, "cohesive_energy_eV_per_atom": 4.07, "band_gap_eV": 0.45, "gap_is_direct": false, "least_direct_gap_eV": 1.15, "density_g_per_cm3": 5.35, "volume_Å3_per_atom": 18.15, "magnetic_order": "antiferromagnetic", "kind_of_order_is_decided_in_this_method": true, "net_moment_μB_per_formula_unit": 0.0, "dimensions_of_bonding": 3, "is_polar": false, "nearest_neighbours_Å": {"Be–As": 2.29, "Gd–As": 2.88}, "neighbours": {"Gd": "6 As (3 at 2.88 and 3 at 2.89 Å) and 6 Be (3 at 3.32 and 3 at 3.35 Å) [GdAs₆ octahedron, angles 84 to 97°]", "Be": "4 As (1 at 2.29, 1 at 2.31 and 2 at 2.33 Å), 3 Be (2 at 2.75 and 1 at 2.80 Å) and 2 Gd at 3.32 and 3.35 Å [BeAs₄ tetrahedron, angles 106 to 114°]", "As": "4 Be (1 at 2.29, 1 at 2.31 and 2 at 2.33 Å) and 2 Gd at 2.88 and 2.89 Å"}, "shortest_distances_of_other_pairs_Å": {"Gd–Gd": 3.83}, "lowest_mixture_of_other_formulas": [{"formula": "Be3As2", "space_group": "P-42_1m", "share_of_atoms": 0.714, "formation_energy_eV_per_atom": -0.183, "structure_is_from": "our own calculations"}, {"formula": "GdAs", "space_group": "Fm-3m", "share_of_atoms": 0.286, "formation_energy_eV_per_atom": -1.746, "structure_is_from": "the Materials Project"}], "energy_above_that_mixture_meV_per_atom": -10}, "structure": {"cell": {"a": 6.635, "c": 19.994}, "sites": [["Gd", "6c", 0, 0, 0.1663], ["Be", "18f", 0.0011, 0.3307, 0.9584], ["As", "18f", 0.0007, 0.3286, 0.4083]], "relaxed_in": "r²SCAN", "before_relaxation": {"source": "a guess, made by putting other elements into another crystal's structure, and relaxing or resizing it with learned potentials", "space_group": "R-3", "cell": {"a": 6.661, "c": 19.951}, "sites": [["Gd", "6c", 0, 0, 0.1662], ["Be", "18f", 0, 0.3307, 0.958], ["As", "18f", 0.001, 0.3296, 0.4083]]}}, "notes_on_the_results": {"notes": ["Through its 6 As, Gd shares edges with 3 Gd and 6 Be, and corners with 12 Be. Through its 4 As, Be shares edges with 2 Gd and 3 Be, and corners with 4 Gd and 6 Be (Be–As–Be 110 to 114°).", "The formation energy is relative to ferromagnetic hcp Gd, hcp Be and black As (not its usual form).", "The relaxed crystal is itself among the listed phases, one built by analogy with a form of TbBe₃As₃.", "In r²SCAN, a gap as narrow as this crystal's is often half the real one, or less."]}, "run_times": {"relaxation_and_ground_state": ["The learned potential PET-OMat, first guess at the structure, which DFT may not use (14 atoms): 7 s on 4 vCPUs (AMD EPYC).", "r²SCAN single point, 4 runs (14 atoms, spin-polarised): from 12 s (50 k-points) to 32 s (81 k-points, light settings) on 4 vCPUs (Intel Xeon), summing to 91 s.", "r²SCAN single point, 11 runs (spin-polarised): from 6 s (14 atoms, 108 k-points, light settings) to 33 s (28 atoms, 98 k-points) on 16 vCPUs, summing to 2.6 min.", "r²SCAN relaxation (14 atoms, 81 k-points, spin-polarised, 6 steps): 25 s on 16 vCPUs (Intel Xeon).", "r²SCAN single point with band energies, 2 runs (28 atoms, 98 k-points, spin-polarised): 38 s (bands at 10 k-points) and 43 s (bands at 47 k-points) on 16 vCPUs (Intel Xeon).", "Together these used 77 vCPU-minutes."]}}